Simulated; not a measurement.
{"step": "Si–Si + H₂ → Si–H + H–Si", "site": "one of the stack's own Si–Si bonds", "place": "0.2 Å into the amorphous SiO₂ from interface 2, Si(001) under SiO₂", "stack": "SiO₂ on Si(001)", "series": ["the reactions of one bond (at Si6–Si144, one of the stack's own Si–Si bonds) in a stack of SiO₂ on Si(001), by the reagent"], "model": "The clean cell has 258 atoms and is 12.2 × 12.2 Å in the plane. It repeats 18 Å of Si and 12 Å of amorphous SiO₂, with no vacuum. In the plane the Si has r²SCAN's lattice constant (a = 5.444 Å). The film is one small, fully bonded network of about 2.3 g/cm³, which stands in for the glass. The channel's atoms with one, two and three bonds to O number 2, 6 and 2 at interface 1, and 4, 5 and 2 at interface 2. The cell is one of 48 networks that were annealed by switching bonds under a model of springs, with six H atoms on chosen sorts of site. The learned potential PET-MAD relaxed the lowest, and r²SCAN chose among eight for a low energy, a clean gap, a small field in the channel and a usual density. The cell was aged until 47 anneals and pushes with PET-MAD proposed nothing that r²SCAN put 0.01 eV lower. r²SCAN then relaxed its atoms and its period. A real interface has many local structures, and this is only one.", "method": "Plane-wave PAW DFT in our DFT code, with waves that fade out about a cutoff of 510 eV and end at 561, the one k-point (¼, ¼, ¼) and 0.01 eV of Gaussian smearing. A model of springs sketched routes for this step, with its possible partners and the sides from which they meet. A learned potential followed those, and proposed 2 routes. The meta-GGA r²SCAN took a single point at each one's top, and relaxed the ends of each, with all atoms free in a fixed lattice. It ran a climbing-image nudged elastic band of five inner images on 2 of them, and the one with about the lowest top is given, with a preference for the named bonds and for low ends. The screened hybrid HSE06 then relaxed that route's ends and band again. The values in the double range-separated hybrid HISS are single points on HSE06's structures. The values in r²SCAN+rVV10 and the GGA RPBE are single points on r²SCAN's structures. The periodic images of each stage's fitted dipole are removed by this study's own model of layered dielectrics. Every functional's start, top and end were solved with a search for lower electronic states. This is one step at one site of one model, and another mechanism can be lower. The energies have no vibrations, tunnelling or temperature.", "known_errors": "Against 10 measured activation energies of H₂'s reaction with dangling bonds and of the H's loss, with zero-point terms, HSE06 was 0.35 eV off on average (16% of their size). That missed our marks, but beat predicting no change between like cases. The others' mean misses were: HISS 0.36 eV (17%), r²SCAN 0.39 eV (18%). At the Si and Ge of a channel, its barriers counted from H₂ in the gas were on average 0.33 eV too low (21%), and its energies to free an H atom 0.48 eV too high (18%). Some of the measured barriers count from H₂ dissolved in the oxide, which could move that first error by 0.1 eV (6%) either way. Those are all in Si, SiGe, SiC or SiO₂, and no other material's, passivant's or step's energy was checked. In 162 cases drawn at random, a wider search from another seed found a top over 0.1 eV lower in r²SCAN for 11, by up to 1.05 eV (65% of its barrier). In 124 cases, VASP's r²SCAN barrier on the same structures differed by 0.01 eV on average (0.9%).", "conventions": "The reaction energy is the end's less the start's. Each is this route's own local minimum, with the reactants or the products side by side, and their lowest form can lie well under it. Atoms keep their numbers in the clean stack, but for added ones and the site's own H, which follow those, and z runs across the layers. Each near atom is given in one periodic image, so a bond may cross the cell's edge. An IAO charge is an atom's charge in our DFT code's intrinsic atomic orbitals.", "bonds_in_HSE06": {"broken": ["Si6–Si144", "H259–H260"], "formed": ["Si6–H259", "Si144–H260"]}, "barrier_eV": {"HSE06": 2.46, "HISS": 2.69, "r²SCAN": 2.37, "r²SCAN+rVV10": 2.36, "RPBE": 2.29}, "reverse_barrier_eV": {"HSE06": 2.18, "HISS": 2.39, "r²SCAN": 2.1, "r²SCAN+rVV10": 2.1, "RPBE": 1.93}, "reaction_energy_eV": {"HSE06": 0.28, "HISS": 0.29, "r²SCAN": 0.27, "r²SCAN+rVV10": 0.27, "RPBE": 0.36}, "eV over the neutral site alone and H₂ in the gas": {"start": {"HSE06": 0.4, "HISS": 0.36, "r²SCAN": 0.34, "r²SCAN+rVV10": 0.25, "RPBE": 0.68}, "top": {"HSE06": 2.86, "HISS": 3.04, "r²SCAN": 2.72, "r²SCAN+rVV10": 2.61, "RPBE": 2.97}, "end": {"HSE06": 0.68, "HISS": 0.65, "r²SCAN": 0.62, "r²SCAN+rVV10": 0.51, "RPBE": 1.04}}, "agreement_of_the_functionals": {"spread_of_the_barrier": "0.40 eV, or 16% of HSE06's barrier", "all_give_the_reaction_energy_one_sign": true}, "paths": {"HSE06": {"distance_along_it_angstrom": [0.0, 0.74, 2.47, 3.66, 4.79, 5.39, 6.9], "uncorrected_energy_eV": [0.0, 0.0, 0.32, 2.46, 1.36, 0.87, 0.28], "lengths_angstrom": {"Si6–Si144": [2.35, 2.35, 2.4, 2.71, 3.05, 2.99, 2.98], "Si6–H259": [2.85, 2.71, 2.33, 1.63, 1.51, 1.49, 1.46], "Si144–H260": [3.52, 3.7, 2.43, 1.69, 1.47, 1.48, 1.49], "H259–H260": [0.74, 0.74, 0.74, 1.26, 2.03, 2.1, 2.11]}}, "r²SCAN": {"distance_along_it_angstrom": [0.0, 0.88, 2.09, 3.02, 4.03, 5.34, 6.38], "uncorrected_energy_eV": [0.0, 0.04, 0.58, 2.38, 1.44, 0.48, 0.27], "lengths_angstrom": {"Si6–Si144": [2.35, 2.36, 2.42, 2.7, 3.05, 2.95, 3.0], "Si6–H259": [2.85, 2.67, 2.21, 1.63, 1.51, 1.48, 1.46], "Si144–H260": [3.48, 3.03, 2.27, 1.69, 1.48, 1.49, 1.49], "H259–H260": [0.74, 0.74, 0.75, 1.27, 2.0, 2.09, 2.11]}}}, "hydrogen's_vibrations_in_r²SCAN": {"moving_atoms_with_all_others_held": ["H259", "H260"], "harmonic_modes_per_cm": {"start": [147, 266, 302, 412, 601, 4437], "top": ["878i", 725, 756, 1027, 1570, 2075], "end": [597, 714, 945, 1300, 2083, 2301], "H₂ in the gas": [4437]}, "zero_point_energy_to_add_eV": {"barrier": {"H": -0.001, "D": -0.001}, "top_over_H₂_in_the_gas": {"H": 0.11, "D": 0.08}, "reverse_barrier": {"H": -0.111, "D": -0.078}, "reaction_energy": {"H": 0.11, "D": 0.078}}}, "rates": {"about": "Estimates as (kT/h) exp(−barrier/kT), with any zero-point term above, and with no entropy or tunnelling. They are for atoms that already lie as at that end, so the supply of a reactant isn't in them. A barrier under 0.15 eV has none, nor has a path with no top between its ends, or an end that is held or that lies over a dip. The isotope ratio is from the harmonic partition functions of the modes above. An error of 0.1 eV is a factor of 18 at 125 °C, and of 6 at 400 °C.", "forward at 125 °C": {"log10_per_second": {"HSE06": -18.2, "HISS": -21.1, "r²SCAN": -17.1, "r²SCAN+rVV10": -16.9, "RPBE": -16.1}, "spread_in_decades": 5.0, "rate_over_that_with_D_for_every_moving_H": 2.1}, "forward at 400 °C": {"log10_per_second": {"HSE06": -5.3, "HISS": -7.0, "r²SCAN": -4.6, "r²SCAN+rVV10": -4.5, "RPBE": -4.0}, "spread_in_decades": 3.0, "rate_over_that_with_D_for_every_moving_H": 2.0}, "reverse at 125 °C": {"log10_per_second": {"HSE06": -13.3, "HISS": -15.9, "r²SCAN": -12.3, "r²SCAN+rVV10": -12.3, "RPBE": -10.1}, "spread_in_decades": 5.8, "rate_over_that_with_D_for_every_moving_H": 2.7}, "reverse at 400 °C": {"log10_per_second": {"HSE06": -2.3, "HISS": -3.9, "r²SCAN": -1.7, "r²SCAN+rVV10": -1.7, "RPBE": -0.5}, "spread_in_decades": 3.4, "rate_over_that_with_D_for_every_moving_H": 1.9}}, "electrons_in_HSE06": {"gap of Si, eV": 1.13, "start": {"iao_charges": {"H259": -0.03, "H260": 0.04, "Si6": 0.47, "Si144": 1.45}}, "top": {"iao_charges": {"H259": -0.17, "H260": 0.02, "Si6": 0.65, "Si144": 1.54}}, "end": {"iao_charges": {"H259": -0.13, "H260": -0.21, "Si6": 0.7, "Si144": 1.58}}}, "ends_in_HSE06": {"start": [{"atom": "H259", "bonds_angstrom": {"H260": 0.741}}, {"atom": "H260", "bonds_angstrom": {"H259": 0.741}}, {"atom": "Si6", "bonds_angstrom": {"O185": 1.679, "Si18": 2.333, "Si144": 2.348, "Si16": 2.364}, "bond_angles_degrees": [105.8, 106.6, 107.4, 109.0, 113.6, 114.1]}, {"atom": "Si144", "bonds_angstrom": {"O209": 1.629, "O206": 1.639, "O184": 1.64, "Si6": 2.348}, "bond_angles_degrees": [104.7, 108.8, 108.9, 110.3, 110.3, 113.6]}], "end": [{"atom": "H259", "bonds_angstrom": {"Si6": 1.465}}, {"atom": "H260", "bonds_angstrom": {"Si144": 1.492}}, {"atom": "Si6", "bonds_angstrom": {"H259": 1.465, "O185": 1.644, "Si16": 2.38, "Si18": 2.396}, "bond_angles_degrees": [93.2, 104.1, 109.9, 112.8, 114.9, 122.2]}, {"atom": "Si144", "bonds_angstrom": {"H260": 1.492, "O209": 1.622, "O184": 1.625, "O206": 1.638}, "bond_angles_degrees": [96.5, 108.9, 110.2, 112.5, 112.9, 115.5]}]}, "near_atoms_in_HSE06_angstrom": {"start": {"H260": [-1.85, 0.83, -0.21], "H259": [-2.14, 0.94, 0.46], "Si6": [-0.1, -0.81, 1.41], "Si144": [1.45, -0.38, -0.31], "O209": [0.87, 0.94, -1.07], "O185": [-1.55, -1.46, 0.87], "O206": [1.44, -1.65, -1.35], "Si16": [-0.36, 1.19, 2.64], "O184": [2.97, -0.11, 0.23], "O250": [-1.0, -1.79, -2.38], "H136": [-1.18, 3.07, 0.11], "Si170": [0.78, 1.74, -2.46], "Si161": [0.46, -2.46, -2.37], "Si7": [-0.41, 3.2, 1.37], "Si18": [0.86, -2.43, 2.78], "O215": [-2.52, 1.49, -2.27], "O229": [-0.25, 0.99, -3.48], "Si5": [-3.08, -1.88, 1.35], "O135": [2.88, 2.72, 1.21], "Si163": [-1.87, 1.0, -3.67], "Si10": [4.13, 0.28, 1.36], "O179": [2.3, 1.89, -2.99], "Si25": [-2.25, 0.62, 3.93], "Si27": [1.47, 1.7, 4.04], "O204": [-4.36, 1.9, -0.31], "Si20": [3.34, 2.04, 2.65], "Si14": [-4.05, -0.06, 2.5], "Si143": [-4.02, 1.98, -1.89], "Si29": [2.69, -1.84, 4.12], "Si2": [-5.14, 1.56, 1.1], "Si11": [4.53, -1.53, 2.71]}, "top, those over 0.1 Å from the start": {"H260": [0.0, 0.0, 0.0], "H259": [-1.17, 0.37, 0.32], "Si6": [-0.42, -0.67, 1.33], "Si144": [1.61, -0.31, -0.42], "O209": [1.23, 1.0, -1.28], "O185": [-1.67, -1.7, 0.94], "O184": [3.06, -0.16, 0.26], "H136": [-1.22, 2.94, 0.12], "Si170": [0.89, 1.8, -2.63], "Si18": [0.79, -2.37, 2.62], "Si5": [-3.23, -1.97, 1.4], "O179": [2.34, 2.01, -3.29], "O204": [-4.26, 1.87, -0.26], "Si29": [2.61, -1.84, 4.05]}, "end, those over 0.1 Å from the start": {"H260": [1.56, -0.36, 1.05], "H259": [-0.17, -0.61, -0.14], "Si6": [-0.48, -0.84, 1.27], "Si144": [1.93, -0.27, -0.39], "O209": [1.2, 0.99, -1.09], "O185": [-1.98, -1.42, 0.94], "O206": [1.62, -1.62, -1.28], "Si16": [-0.44, 1.15, 2.57], "O184": [3.52, -0.04, -0.16], "O250": [-0.9, -1.75, -2.28], "H136": [-1.26, 3.0, 0.07], "Si170": [0.93, 1.76, -2.49], "Si161": [0.58, -2.39, -2.28], "Si18": [0.73, -2.43, 2.6], "O215": [-2.37, 1.5, -2.18], "O229": [-0.13, 0.95, -3.41], "Si5": [-3.43, -1.94, 1.48], "O135": [2.79, 2.65, 1.12], "Si163": [-1.76, 0.98, -3.58], "Si10": [4.35, 0.31, 1.22], "O179": [2.39, 1.94, -3.13], "Si27": [1.44, 1.65, 3.95], "O204": [-4.11, 1.91, -0.21], "Si20": [3.33, 1.99, 2.53], "Si14": [-4.14, -0.05, 2.64], "Si143": [-3.87, 1.97, -1.81], "Si29": [2.57, -1.82, 3.99], "Si2": [-4.96, 1.61, 1.16]}}, "other_routes_in_r²SCAN": ["Its top lies 0.45 eV under the given one's, and in it Si6–Si18 also breaks and Si18–H260 also forms."], "run_times": ["r²SCAN relaxation in our DFT code (258 atoms): 66 s on 16 vCPUs (AMD EPYC).", "r²SCAN single point with a search for lower states in our DFT code, 4 runs (258 to 260 atoms): 97 to 119 s each on 16 vCPUs (AMD EPYC).", "sketches of the reaction's routes from a model of springs: 3 s on 2 vCPUs (AMD EPYC).", "searches for saddles and their ends with a learned potential, and not DFT (260 atoms): 37 s on one shared H100.", "r²SCAN single point in our DFT code, 2 runs (260 atoms): 31 to 39 s each on 16 vCPUs (AMD EPYC).", "r²SCAN relaxation of a reaction's end in our DFT code, 4 runs (260 atoms): 78 to 122 s each on 16 vCPUs (AMD EPYC).", "r²SCAN elastic band in our DFT code, 2 runs (260 atoms): 635 to 945 s each on 16 vCPUs (AMD EPYC).", "HSE06 relaxation in our DFT code (258 atoms): 20 s on one H100.", "HSE06 single point with a search for lower states in our DFT code, 4 runs (258 to 260 atoms): 32 to 38 s each on one H200.", "HSE06 relaxation of a reaction's end in our DFT code, 2 runs (260 atoms): 193 to 310 s each on 16 vCPUs (AMD EPYC).", "HSE06 elastic band in our DFT code (260 atoms): 2,439 s on 32 vCPUs (AMD EPYC).", "HISS single point with a search for lower states in our DFT code, 3 runs (258 to 260 atoms): 53 to 60 s each on one H200.", "HISS single point with a search for lower states in our DFT code (260 atoms): 57 s on one H100.", "RPBE single point with a search for lower states in our DFT code, 4 runs (258 to 260 atoms): 64 to 90 s each on 16 vCPUs (AMD EPYC).", "r²SCAN+rVV10 single point with a search for lower states in our DFT code, 4 runs (258 to 260 atoms): 89 to 134 s each on 16 vCPUs (AMD EPYC).", "r²SCAN displacements of hydrogen in our DFT code, 3 runs (260 atoms): 212 to 254 s each on 16 vCPUs (AMD EPYC)."]}